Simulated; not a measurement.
{"formula": "Y6Ir5Zn", "space_group": "Immm", "property": "Bader charges", "method": {"name": "r²SCAN, with Bader's analysis of the density", "program": "our DFT code", "known_error": "In our tests on over 100 crystals, our DFT code's and VASP's mean charges of an element differed by 0.01 e in the median, and by about 0.3 e at most, in perchlorates, where our DFT code's match a calculation with all the electrons."}, "notes": ["Sites are numbered by element in the order of the structure's list, and are given only where an element's atoms differ by 0.05 e or more.", "A Bader charge is not an oxidation state: in a salt it's usually smaller, and in an alloy it also counts how the atoms share the space.", "Our own script averages the atoms' charges, and gives any maximum of the density on a bond between two like atoms of a non-metal or metalloid to those atoms.", "Electrons between the atoms, as in an electride, count as an atom's unless the density has a maximum there.", "The values leave out spin–orbit coupling."], "values": {"mean_charges_e": {"Y": 1.67, "Ir": -1.86, "Zn": -0.69}, "charges_of_unlike_sites_e": {"Ir1": -1.95, "Ir2": -1.76, "Ir3": -1.92}, "mean_basin_volumes_Å3": {"Y": 14.1, "Ir": 27.6, "Zn": 20.4}}, "structure": {"cell": {"a": 4.87, "b": 6.814, "c": 14.653}, "sites": [["Y", "4g", 0, 0.2442, 0], ["Y", "8l", 0, 0.2527, 0.3309], ["Ir", "2b", 0, 0.5, 0.5], ["Ir", "4i", 0, 0, 0.167], ["Ir", "4j", 0.5, 0, 0.3359], ["Zn", "2c", 0.5, 0.5, 0]], "relaxed_in": "r²SCAN", "starting_structure": "a calculated one from the Alexandria database"}, "ground_state": {"method": "r²SCAN", "program": "our DFT code", "energy_above_hull_meV_per_atom": 49, "magnetic_order": "none"}, "run_times": {"this_property": ["Our DFT code, r²SCAN single point with Bader charges (12 atoms, 432 k-points): 14 s on 16 vCPUs (AMD EPYC)."]}}